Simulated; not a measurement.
{"formula": "Ca2AsP", "space_group": "P-6m2", "property": "orbital make-up of the electronic states", "method": {"name": "r²SCAN+rVV10, with Löwdin's projections of the states", "program": "our DFT code", "known_error": "In our tests on 61 crystals, our DFT code and VASP agreed within 0.05 eV on a centre and 1 point on a share nine times in ten, but another choice of orbitals often changes a share by 10 to 60% of itself, and typically moves a centre by 0.1 eV, or by 0.3 for an early metal's d and 0.7 for a metal's p."}, "notes": ["Our DFT code projects the states on free atoms' orbitals, made orthogonal by Löwdin's method, and our own script averages over energy, so counts and shares are approximate.", "A shell's centre is the mean energy of the middle 80% of its filled states, over all its element's atoms, and its marks are the means around their 10% and 90% points. Its count includes its share of the bonds, so a formally empty shell has one too.", "Energies are from the valence-band top, and states are counted down to −17 eV. A shell may have gaps between its marks, so its centre is a mean and needn't be a level. Weight in a distant band can pull a mark far out, and the centre too.", "The shares of the highest filled and the lowest empty state are means over any states that are degenerate with them. Those within 0.3 eV can differ, since a flatter band nearby can outweigh that state.", "The rest of the states lies in shells that aren't named, such as most elements' outer s, or in no orbital, as between the atoms. Most metals' empty p shells aren't projected on, so their neighbours' counts and shares take in part of that weight.", "The empty d shell of Ca is projected on for the shares, and not for the counts.", "The d shell of Ca is wide enough to take in part of the neighbours' states, so its weight in the filled states can be too high."], "caution": "The crystal's structure or ground state is in some doubt; see the notes after the results.", "values": {"filled_shells": {"As 4s": {"electrons_per_atom": 1.8, "centre_eV": -10.39, "lower_mark_eV": -11.7, "upper_mark_eV": -7.7}, "As 4p": {"electrons_per_atom": 4.5, "centre_eV": -2.23, "lower_mark_eV": -4.2, "upper_mark_eV": -0.9}, "P 3p": {"electrons_per_atom": 4.5, "centre_eV": -2.51, "lower_mark_eV": -4.8, "upper_mark_eV": -1.0}}, "shares_within_0.3_eV_of_the_valence_band_top_percent": {"As 4p": 44, "P 3p": 33, "Ca 3d": 22, "the rest": 1}, "shares_within_0.3_eV_of_the_conduction_band_bottom_percent": {"As 4p": 32, "Ca 3d": 27, "P 3p": 21, "As 4s": 6, "the rest": 14}, "shares_of_the_highest_filled_state_percent": {"As 4p": 45, "P 3p": 35, "Ca 3d": 19, "the rest": 1}, "shares_of_the_lowest_empty_state_percent": {"As 4p": 29, "Ca 3d": 27, "P 3p": 18, "As 4s": 9, "the rest": 17}}, "structure": {"cell": {"a": 4.504, "c": 11.401}, "sites": [["Ca", "1a", 0, 0, 0], ["Ca", "1b", 0, 0, 0.5], ["Ca", "2h", "1/3", "2/3", 0.2439], ["As", "2i", "2/3", "1/3", 0.386], ["P", "2i", "2/3", "1/3", 0.1031]], "relaxed_in": "r²SCAN+rVV10", "starting_structure": "a calculated one from the Alexandria database"}, "ground_state": {"method": "r²SCAN+rVV10", "program": "our DFT code", "energy_above_hull_meV_per_atom": 34, "magnetic_order": "none"}, "notes_on_the_results": {"notes": ["The remaining notes are on the crystal's structure and ground state.", "Another structure of this formula, one from Alexandria in space group P-6m2 too but with its atoms arranged differently, lies 17 meV per atom below the crystal.", "In r²SCAN+rVV10, a gap as narrow as this crystal's is often half the real one, or less."]}, "run_times": {"this_property": ["Our DFT code, r²SCAN+rVV10 single point with density of states, 2 runs (8 atoms, 192 k-points, 980-point k-mesh for the density of states): 13 to 21 s each on 16 vCPUs (Intel Xeon).", "Of these, the runs added for the analysis of the shells (methods run: r²SCAN+rVV10) used 3.5 vCPU-minutes.", "Of these, the runs added for the analysis of the band edges (methods run: r²SCAN+rVV10) used 5.6 vCPU-minutes.", "A calculation may also rest on runs that weren't added for it."]}}